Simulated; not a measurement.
{"material": "K(110) on MgO(001) (rock salt structure)", "family": "metal films on oxides and halides", "design": {"metal": "K(110)", "substrate": "MgO(001)"}, "interface": "K(110) on MgO(001) (rock salt structure)", "metal_structure": "bcc", "model": "A clean film on a clean face, at 0 K. It is strained to a common cell with at least six of its atoms to a layer, and never to a smaller one or a multiple of that, even where the two lattices match, so it usually meets the face at many different sites. The work of adhesion is the work to part them, or twice the metal's surface energy if that is less. The contact angle follows from it by the Young–Dupré equation.", "method": "r²SCAN+rVV10 with PAW at 450 eV, in the DFT code. The learned potential PET-MAD searched for the face's reconstruction and the film's placing, and DFT relaxed the lowest that it found, with the ceramic's lower half held and the film's outer layers rigid. There is no dipole correction. Each material's crystal and surface energy, and an insulator's band edges, were calculated once beforehand, and aren't among this design's timed runs.", "check_against_measurements": {"summary": "The work of adhesion was compared with published wetting, mostly read at second hand (Harding 1970, Ogino 1973, Li 1992, Gladkikh 2015, and others). Nearly all is of liquid drops, whose works were divided by 0.78, the median ratio of the liquids' measured tensions to the calculated surface energies. On 46 pairs, changes were 0.73 J/m² off, against 0.84 for predicting none, but changes of substrate alone were no better than predicting none, and Fe, Co and Ni on silica came out about 1 J/m² too low. So the least change is supported only for a change of metal. A single contact angle, fitted to all pairs, does better, at 0.60. Pairs that reacted in the laboratory were left out, though some are allowed here, such as Ti on MgO. The angle was not scored, and the height and the barrier are unchecked. Three pairs that were found later, on Y₂O₃ and BaTiO₃, were missed by 0.4 to 0.6 J/m², and leave those figures nearly as they are. Only 16 of the listed crystals were compared, so the rest are unchecked, as are films of Sb, Bi and compounds.", "properties": {"work of adhesion": {"bar": "missed, with an error in a change of 0.73 J/m² where at most 0.45 was allowed, and 73% of signs right where 80% were needed", "least_change_taken_as_resolved": "0.8 J/m²"}}, "failed": {"a work of adhesion's change between two substrates": "an error in a change of 0.68 J/m², against a bar of 0.45 and 0.60 for predicting no change"}}, "work_of_adhesion_J_per_m2": 0.19, "work_to_part_J_per_m2": 0.19, "work_to_part_before_sides_relax_J_per_m2": 0.2, "work_to_part_by_PET_MAD_J_per_m2": 0.05, "given_back_as_sides_relax_J_per_m2": {"film": 0.0, "ceramic": 0.0}, "contact_angle_degrees": 64, "metal_surface_energy_J_per_m2": 0.13, "ceramic_surface_energy_mean_of_both_faces_J_per_m2": 1.26, "first_layer_above_highest_ceramic_atom_angstrom": 3.65, "first_layer_to_nearest_ceramic_atom": {"K–O": {"least_angstrom": 3.54, "mean_angstrom": 3.85, "film_atoms": 7, "film_atoms_near_the_least": 3, "near_means_within_angstrom": 0.35}, "K–Mg": {"least_angstrom": 3.87, "mean_angstrom": 3.95, "film_atoms": 7, "film_atoms_near_the_least": 7, "near_means_within_angstrom": 0.35}}, "in_the_top_angstrom_of_a_cell_of_the_bare_face": "1 O and 1 Mg", "area_angstrom2": 140.8, "film_principal_strains": [0.0511, -0.0371], "angle_as_laid_between_film_shortest_in_plane_bond_and_face_shortest_repeat_degrees": 21.8, "k_mesh": [3, 2, 1], "electron_barrier_with_HSE06_edges_eV": 2.44, "ceramic_HSE06_gap_on_its_mesh_eV": 6.61, "barrier_range_over_the_middle_atoms_eV": 0.11, "barrier_definition": "The bulk's HSE06 conduction edge, lined up on the electrostatic potential at the slab's middle atoms, less the slab's r²SCAN+rVV10 Fermi level. The range is the span of those atoms' line-ups. That span is between single sites of a thin, relaxed slab, and isn't the mean's error. In 173 test designs the innermost atoms alone moved the mean by at most about 0.25 eV.", "bulk_HSE06_and_r2SCAN_edges_seconds_on_16_CPUs": 3, "structure_relaxed_by_PET_MAD": {"cell_angstrom": [[-11.866, 0.0, 0.0], [-5.933, -11.866, 0.0], [0.0, 0.0, 32.441]], "elements": ["O", "O", "O", "O", "O", "O", "O", "O", "O", "O", "O", "O", "O", "O", "O", "O", "Mg", "Mg", "Mg", "Mg", "Mg", "Mg", "Mg", "Mg", "Mg", "Mg", "Mg", "Mg", "Mg", "Mg", "Mg", "Mg", "O", "O", "O", "O", "O", "O", "O", "O", "O", "O", "O", "O", "O", "O", "O", "O", "Mg", "Mg", "Mg", "Mg", "Mg", "Mg", "Mg", "Mg", "Mg", "Mg", "Mg", "Mg", "Mg", "Mg", "Mg", "Mg", "O", "O", "O", "O", "O", "O", "O", "O", "O", "O", "O", "O", "O", "O", "O", "O", "Mg", "Mg", "Mg", "Mg", "Mg", "Mg", "Mg", "Mg", "Mg", "Mg", "Mg", "Mg", "Mg", "Mg", "Mg", "Mg", "O", "O", "O", "O", "O", "O", "O", "O", "O", "O", "O", "O", "O", "O", "O", "O", "Mg", "Mg", "Mg", "Mg", "Mg", "Mg", "Mg", "Mg", "Mg", "Mg", "Mg", "Mg", "Mg", "Mg", "Mg", "Mg", "K", "K", "K", "K", "K", "K", "K", "K", "K", "K", "K", "K", "K", "K", "K", "K", "K", "K", "K", "K", "K", "K", "K", "K", "K", "K", "K", "K"], "positions_angstrom": [[-13.349, -7.416, 5.5], [-10.383, -7.416, 5.5], [-10.383, -4.45, 5.5], [-10.383, -1.483, 5.5], [-7.416, -7.416, 5.5], [-7.416, -4.45, 5.5], [-7.416, -1.483, 5.5], [-13.349, -10.383, 5.5], [-4.45, -7.416, 5.5], [-4.45, -4.45, 5.5], [-4.45, -1.483, 5.5], [-10.383, -10.383, 5.5], [-13.349, -4.45, 5.5], [-1.483, -1.483, 5.5], [-7.416, -10.383, 5.5], [-16.316, -10.383, 5.5], [-14.832, -8.9, 5.54], [-11.866, -8.9, 5.54], [-11.866, -5.933, 5.54], [-11.866, -2.967, 5.54], [-8.899, -8.9, 5.54], [-8.899, -5.933, 5.54], [-8.899, -2.967, 5.54], [-8.899, -0.0, 5.54], [-5.933, -8.9, 5.54], [-5.933, -5.933, 5.54], [-5.933, -2.967, 5.54], [-5.933, -0.0, 5.54], [-2.966, -5.933, 5.54], [-2.966, -2.967, 5.54], [-2.966, -0.0, 5.54], [0.0, -0.0, 5.54], [-14.832, -8.899, 7.622], [-11.866, -8.899, 7.622], [-11.866, -5.933, 7.622], [-11.866, -2.966, 7.622], [-8.899, -8.899, 7.622], [-8.899, -5.933, 7.622], [-8.899, -2.966, 7.622], [-8.899, 0.0, 7.622], [-5.933, -8.899, 7.622], [-5.933, -5.933, 7.622], [-5.933, -2.966, 7.622], [-5.933, 0.0, 7.622], [-2.966, -5.933, 7.622], [-2.966, -2.966, 7.622], [-2.966, 0.0, 7.622], [0.0, 0.0, 7.622], [-13.349, -7.416, 7.622], [-10.383, -7.416, 7.622], [-10.383, -4.45, 7.622], [-10.383, -1.483, 7.622], [-7.416, -7.416, 7.622], [-7.416, -4.45, 7.622], [-7.416, -1.483, 7.622], [-13.349, -10.383, 7.622], [-4.45, -7.416, 7.622], [-4.45, -4.45, 7.622], [-4.45, -1.483, 7.622], [-10.383, -10.383, 7.622], [-13.349, -4.45, 7.622], [-1.483, -1.483, 7.622], [-7.416, -10.383, 7.622], [-16.316, -10.383, 7.622], [-13.348, -7.418, 9.74], [-10.381, -7.418, 9.734], [-10.38, -4.451, 9.735], [-10.383, -1.485, 9.735], [-7.413, -7.416, 9.733], [-7.415, -4.448, 9.738], [-7.416, -1.484, 9.734], [-13.344, -10.38, 9.738], [-4.447, -7.413, 9.736], [-4.45, -4.45, 9.739], [-4.444, -1.481, 9.74], [-10.381, -10.384, 9.743], [-13.347, -4.45, 9.739], [-1.483, -1.485, 9.741], [-7.416, -10.385, 9.735], [-16.314, -10.383, 9.732], [-14.831, -8.901, 9.717], [-11.864, -8.9, 9.715], [-11.866, -5.935, 9.715], [-11.864, -2.968, 9.715], [-8.899, -8.902, 9.712], [-8.896, -5.933, 9.713], [-8.9, -2.966, 9.712], [-8.898, 0.001, 9.714], [-5.929, -8.9, 9.71], [-5.932, -5.932, 9.715], [-5.932, -2.964, 9.714], [-5.931, 0.0, 9.718], [-2.966, -5.932, 9.715], [-2.965, -2.968, 9.718], [-2.964, -0.0, 9.716], [0.0, -0.001, 9.713], [-14.832, -8.904, 11.873], [-11.86, -8.894, 11.9], [-11.859, -5.939, 11.866], [-11.857, -2.97, 11.885], [-8.895, -8.898, 11.86], [-8.891, -5.935, 11.871], [-8.905, -2.967, 11.877], [-8.897, 0.001, 11.857], [-5.926, -8.9, 11.861], [-5.936, -5.934, 11.881], [-5.934, -2.962, 11.865], [-5.932, -0.002, 11.87], [-2.965, -5.93, 11.879], [-2.963, -2.97, 11.878], [-2.956, 0.002, 11.906], [0.0, -0.001, 11.866], [-13.347, -7.419, 11.819], [-10.371, -7.414, 11.808], [-10.378, -4.459, 11.811], [-10.378, -1.479, 11.813], [-7.412, -7.424, 11.807], [-7.414, -4.444, 11.818], [-7.417, -1.482, 11.814], [-13.349, -10.387, 11.822], [-4.447, -7.42, 11.815], [-4.452, -4.449, 11.82], [-4.449, -1.488, 11.822], [-10.378, -10.383, 11.827], [-13.346, -4.456, 11.822], [-1.476, -1.489, 11.82], [-7.405, -10.375, 11.81], [-16.314, -10.387, 11.812], [-22.493, -3.02, 15.466], [-14.867, -4.604, 15.661], [-19.125, -6.22, 15.538], [-15.904, -9.721, 15.743], [-23.382, -8.111, 15.475], [-20.04, -11.79, 15.417], [-18.398, -1.256, 15.738], [-11.009, -0.469, 19.343], [-15.317, -1.994, 19.432], [-19.537, -3.773, 19.422], [-16.145, -7.054, 19.43], [-23.726, -5.469, 19.341], [-20.266, -8.926, 19.196], [-24.621, -10.422, 19.427], [-22.916, -2.958, 23.192], [-15.288, -4.653, 23.192], [-19.526, -6.348, 23.192], [-16.136, -9.738, 23.192], [-23.764, -8.043, 23.192], [-20.374, -11.433, 23.192], [-18.678, -1.262, 23.192], [-10.627, -0.415, 26.941], [-14.864, -2.11, 26.941], [-19.102, -3.805, 26.941], [-15.712, -7.195, 26.941], [-23.34, -5.5, 26.941], [-19.95, -8.89, 26.941], [-24.188, -10.586, 26.941]]}, "structure_relaxed_by_DFT": {"cell_angstrom": [[-11.866, 0.0, 0.0], [-5.933, -11.866, 0.0], [0.0, 0.0, 32.441]], "elements": ["O", "O", "O", "O", "O", "O", "O", "O", "O", "O", "O", "O", "O", "O", "O", "O", "Mg", "Mg", "Mg", "Mg", "Mg", "Mg", "Mg", "Mg", "Mg", "Mg", "Mg", "Mg", "Mg", "Mg", "Mg", "Mg", "O", "O", "O", "O", "O", "O", "O", "O", "O", "O", "O", "O", "O", "O", "O", "O", "Mg", "Mg", "Mg", "Mg", "Mg", "Mg", "Mg", "Mg", "Mg", "Mg", "Mg", "Mg", "Mg", "Mg", "Mg", "Mg", "O", "O", "O", "O", "O", "O", "O", "O", "O", "O", "O", "O", "O", "O", "O", "O", "Mg", "Mg", "Mg", "Mg", "Mg", "Mg", "Mg", "Mg", "Mg", "Mg", "Mg", "Mg", "Mg", "Mg", "Mg", "Mg", "O", "O", "O", "O", "O", "O", "O", "O", "O", "O", "O", "O", "O", "O", "O", "O", "Mg", "Mg", "Mg", "Mg", "Mg", "Mg", "Mg", "Mg", "Mg", "Mg", "Mg", "Mg", "Mg", "Mg", "Mg", "Mg", "K", "K", "K", "K", "K", "K", "K", "K", "K", "K", "K", "K", "K", "K", "K", "K", "K", "K", "K", "K", "K", "K", "K", "K", "K", "K", "K", "K"], "positions_angstrom": [[-13.349, -7.416, 5.5], [-10.383, -7.416, 5.5], [-10.383, -4.45, 5.5], [-10.383, -1.483, 5.5], [-7.416, -7.416, 5.5], [-7.416, -4.45, 5.5], [-7.416, -1.483, 5.5], [-13.349, -10.383, 5.5], [-4.45, -7.416, 5.5], [-4.45, -4.45, 5.5], [-4.45, -1.483, 5.5], [-10.383, -10.383, 5.5], [-13.349, -4.45, 5.5], [-1.483, -1.483, 5.5], [-7.416, -10.383, 5.5], [-16.316, -10.383, 5.5], [-14.832, -8.9, 5.54], [-11.866, -8.9, 5.54], [-11.866, -5.933, 5.54], [-11.866, -2.967, 5.54], [-8.899, -8.9, 5.54], [-8.899, -5.933, 5.54], [-8.899, -2.967, 5.54], [-8.899, -0.0, 5.54], [-5.933, -8.9, 5.54], [-5.933, -5.933, 5.54], [-5.933, -2.967, 5.54], [-5.933, -0.0, 5.54], [-2.966, -5.933, 5.54], [-2.966, -2.967, 5.54], [-2.966, -0.0, 5.54], [0.0, -0.0, 5.54], [-14.832, -8.899, 7.622], [-11.866, -8.899, 7.622], [-11.866, -5.933, 7.622], [-11.866, -2.966, 7.622], [-8.899, -8.899, 7.622], [-8.899, -5.933, 7.622], [-8.899, -2.966, 7.622], [-8.899, 0.0, 7.622], [-5.933, -8.899, 7.622], [-5.933, -5.933, 7.622], [-5.933, -2.966, 7.622], [-5.933, 0.0, 7.622], [-2.966, -5.933, 7.622], [-2.966, -2.966, 7.622], [-2.966, 0.0, 7.622], [0.0, 0.0, 7.622], [-13.349, -7.416, 7.622], [-10.383, -7.416, 7.622], [-10.383, -4.45, 7.622], [-10.383, -1.483, 7.622], [-7.416, -7.416, 7.622], [-7.416, -4.45, 7.622], [-7.416, -1.483, 7.622], [-13.349, -10.383, 7.622], [-4.45, -7.416, 7.622], [-4.45, -4.45, 7.622], [-4.45, -1.483, 7.622], [-10.383, -10.383, 7.622], [-13.349, -4.45, 7.622], [-1.483, -1.483, 7.622], [-7.416, -10.383, 7.622], [-16.316, -10.383, 7.622], [-13.35, -7.418, 9.724], [-10.384, -7.418, 9.716], [-10.382, -4.451, 9.717], [-10.384, -1.485, 9.715], [-7.416, -7.416, 9.713], [-7.417, -4.449, 9.718], [-7.416, -1.483, 9.714], [-13.345, -10.379, 9.726], [-4.448, -7.413, 9.723], [-4.451, -4.45, 9.72], [-4.446, -1.48, 9.725], [-10.383, -10.385, 9.729], [-13.348, -4.449, 9.72], [-1.484, -1.485, 9.724], [-7.419, -10.385, 9.716], [-16.315, -10.382, 9.712], [-14.832, -8.898, 9.725], [-11.867, -8.901, 9.727], [-11.868, -5.934, 9.72], [-11.865, -2.968, 9.722], [-8.901, -8.903, 9.718], [-8.897, -5.932, 9.717], [-8.901, -2.966, 9.719], [-8.897, 0.003, 9.718], [-5.929, -8.897, 9.717], [-5.933, -5.932, 9.722], [-5.932, -2.964, 9.721], [-5.932, 0.001, 9.727], [-2.968, -5.932, 9.725], [-2.967, -2.967, 9.726], [-2.967, -0.001, 9.727], [-0.002, -0.001, 9.718], [-14.838, -8.902, 11.846], [-11.863, -8.892, 11.876], [-11.863, -5.937, 11.828], [-11.856, -2.968, 11.855], [-8.898, -8.899, 11.825], [-8.894, -5.934, 11.838], [-8.905, -2.965, 11.838], [-8.9, 0.001, 11.822], [-5.93, -8.9, 11.824], [-5.944, -5.935, 11.847], [-5.937, -2.963, 11.83], [-5.935, -0.004, 11.847], [-2.969, -5.927, 11.848], [-2.965, -2.971, 11.839], [-2.956, 0.002, 11.882], [-0.001, 0.002, 11.827], [-13.355, -7.413, 11.811], [-10.374, -7.411, 11.79], [-10.379, -4.459, 11.797], [-10.379, -1.474, 11.798], [-7.416, -7.425, 11.788], [-7.418, -4.442, 11.806], [-7.422, -1.483, 11.792], [-13.352, -10.386, 11.826], [-4.451, -7.414, 11.822], [-4.458, -4.447, 11.806], [-4.45, -1.489, 11.821], [-10.382, -10.382, 11.826], [-13.345, -4.453, 11.809], [-1.477, -1.49, 11.811], [-7.408, -10.373, 11.794], [-16.318, -10.386, 11.788], [-22.583, -3.027, 15.451], [-14.923, -4.617, 15.635], [-19.156, -6.242, 15.505], [-15.876, -9.694, 15.682], [-23.391, -8.187, 15.406], [-20.1, -11.667, 15.355], [-18.384, -1.24, 15.655], [-11.028, -0.444, 19.316], [-15.283, -2.023, 19.387], [-19.511, -3.774, 19.37], [-16.119, -7.086, 19.407], [-23.712, -5.485, 19.297], [-20.281, -8.904, 19.209], [-24.604, -10.469, 19.394], [-22.916, -2.956, 23.174], [-15.288, -4.651, 23.174], [-19.526, -6.346, 23.174], [-16.136, -9.736, 23.174], [-23.764, -8.041, 23.174], [-20.374, -11.431, 23.174], [-18.679, -1.26, 23.174], [-10.627, -0.413, 26.923], [-14.865, -2.108, 26.923], [-19.102, -3.803, 26.923], [-15.712, -7.193, 26.923], [-23.34, -5.498, 26.923], [-19.95, -8.888, 26.923], [-24.188, -10.584, 26.923]]}, "run_times": ["search of a film's placings with PET-MAD (156 atoms): 143 s on 16 vCPUs (AMD EPYC).", "r²SCAN+rVV10 relaxation of a slab, 5 runs (28 to 156 atoms): 19 to 351 s each on 16 vCPUs (AMD EPYC, Intel Xeon).", "r²SCAN+rVV10 levels of a slab (156 atoms): 150 s on 16 vCPUs (AMD EPYC)."]}